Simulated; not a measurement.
{"formula": "V2CuAu", "space_group": "P4mm", "property": "Mössbauer parameters", "of": {"nucleus": "197Au"}, "method": {"name": "r²SCAN", "program": "dft", "known_error": "Those of linear gold(I) were 11 to 38% too small, and those of square-planar gold(III) up to 1.9 mm/s off, most of all where the measured one is near zero. These runs use the DFT code's usual PAW data, as the ground state did."}, "notes": ["The hyperfine field rests on the calculated magnetic order, leaves out its orbital and dipolar parts, which can be as large, and isn't given as a value. It has hardly been tested at this nucleus, and may be several times off.", "Spin–orbit coupling is left out, which can move the gradients at and beside Au. In our tests it moved some heavy elements' by next to nothing, and Bi's in Bi₂Se₃ by over half.", "The gradients are those of the magnetic state, whose order, uneven filling of the orbitals or slight distortion can give a site a gradient or an asymmetry that the structure's symmetry forbids.", "The line was fitted to shifts from −1.47 to +2.45 mm/s, so one outside that range may be further off.", "The remaining notes are on the crystal's structure and ground state.", "r²SCAN can give a metal moments that are too large, or that the real one lacks, and can choose the wrong order."], "structure": {"cell": {"a": 3.144, "c": 5.805}, "sites": [["V", "1a", 0, 0, 0], ["V", "1b", 0.5, 0.5, 0.2561], ["Cu", "1a", 0, 0, 0.4786], ["Au", "1b", 0.5, 0.5, 0.7366]], "relaxed_in": "r²SCAN", "starting_structure": "a calculated one from the Alexandria database"}, "values": {"sites": {"Au": {"isomer_shift_mm_per_s": null, "quadrupole_splitting_mm_per_s": -1.5, "Vzz_1e21_V_per_m2": -14.1, "asymmetry": 0, "Vzz_axis": "along c (towards a neighbouring V)", "contact_hyperfine_field_T": null}}}, "ground_state": {"method": "r²SCAN", "program": "dft", "energy_above_hull_meV_per_atom": 77, "magnetic_order": "ferrimagnetic"}, "notes_on_the_results": {"notes": ["The parameters are for atoms at rest. Velocities are for the γ ray of 77.3 keV. The splitting has the sign of eQVzz, for the ground level's tabulated quadrupole moment Q of +547 mb (Stone, IAEA, INDC(NDS)-0833, 2021).", "At Au the isomer shift comes out as +4.21 mm/s.", "At Au the calculation gives a contact hyperfine field of size 26.5 T.", "By Löwdin's projections in the DFT code, Au's d orbitals hold 9.61 electrons, and dxy + dx²−y² − (dxz + dyz)/2 − dz² is +0.06, with z along the axis of Vzz. These counts move charge from anions to cations, so they compare only between sites with like neighbours, and to about 0.03 electron. A positive imbalance makes Vzz more positive, but uneven p orbitals, which aren't counted, often outweigh it.", "The isomer shift is against a source in Pt, from the density at the nucleus by a straight line that is fitted to the measured shifts of 12 sites. It misses those by nearly a fifth of their range, so the shift isn't given as a value."]}, "run_times": {"this_property": ["r²SCAN single point with electric field gradients (4 atoms, 16,848 k-points, spin-polarised): 3.3 min on 16 vCPUs (Intel Xeon).", "r²SCAN single point with electric field gradients on a coarser k-mesh as a check (4 atoms, 6,480 k-points, spin-polarised): 85 s on 4 vCPUs (Intel Xeon).", "r²SCAN single point (4 atoms, 3,600 k-points, spin-polarised): 2.3 min on 4 vCPUs (AMD EPYC).", "Together these used 67 vCPU-minutes."]}}